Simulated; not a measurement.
{"fragment": "tmm", "formula": "C4H6", "abbreviations": {"tmm": "trimethylenemethane, C4H6"}, "face": "CsCl-type RuSi(110)", "about": "Part of a network of reactions for the thermal atomic layer deposition of RuSi on itself. The slab was cut from the crystal at rev-vdW-DF2's lattice (a = 2.931 Å), and is 6.3 Å thick, with its lowest 50% of atoms held and Ru and Si outermost. In rev-vdW-DF2 it had the lowest surface energy of 8 endings of 5 low-index faces that aren't polar, each in its smallest cell, at chemical potentials midway between those of the film's equilibria with its two neighbouring solids. In rev-vdW-DF2's tests of this slab with Cl, CO and an adatom, a finer k-mesh than the energies' moved an energy of adsorption by up to 0.03 eV (1.5%), a wider cell (where the site was the same) by 0.02 eV (1.1%), and more held layers by 0.04 eV (2.2%), where the percentages are of those energies' mean size. The film is taken to be this form of the crystal, though it may grow in another, or be amorphous.", "method": "Plane-wave PAW DFT. rev-vdW-DF2 made the structures and vibrations, from starts that learned potentials proposed, and r²SCAN+rVV10, optB88-vdW and RPBE are single points on those structures. optB88-vdW is close kin to rev-vdW-DF2, so their agreement shows little, and RPBE has no dispersion, so it binds large fragments too weakly. A star marks what is adsorbed. Each fragment is alone in its cell on a clean face, where a film that grows is crowded and rough. Energies are electronic, with no zero-point energy unless they say so. The slab is Ru32Si32, with its lowest 32 atoms held, in a cell of 0.97 nm² by 22.5 Å, with a dipole correction. Its k-mesh is 2×2 shifted for structures and 3×3 for energies, which are extrapolated from a Gaussian smearing of 0.2 eV. Each energy had a search for lower electronic states. rev-vdW-DF2's also tested for a magnet, and the other methods have spin only where it found one. Free molecules and solids were relaxed in rev-vdW-DF2 too, in cells and meshes of their own, and each method has one cutoff for them and the slab. Atoms count as bonded within 1.22 times the sum of their covalent radii plus 0.1 Å, and hollows of different stacking aren't told apart. Wavenumbers are with the slab held still, so by the reduced mass the stretch of a bond to one of its atoms is too low, by up to about half where that atom is much the lighter.", "search": "The learned potential PET-MAD relaxed 112 starts, which were made by docking it at random sites. It then tried 64 changes to the lowest. Another learned potential relaxed 144 more starts. DFT relaxed 5 of the proposed structures.", "known_errors": ["Against 9 binding energies of H, O and small molecules on Ru, Rh and Ir, derived from measurements, the mean absolute error was 0.33 eV (29% of the mean size) in rev-vdW-DF2, 0.49 (43%) in r²SCAN+rVV10, 0.33 (29%) in optB88-vdW and 0.29 (25%) in RPBE. In rev-vdW-DF2, all of them were too strong. RPBE's error is mostly that of NH₃ and two alkanes, which it binds too weakly or not at all. In rev-vdW-DF2, 7 differences between them of over 0.2 eV (0.61 on average) were 25% off, and 100% had the right sign. So rev-vdW-DF2 missed our pass mark (0.2 eV and 25%, with differences under 50% off and 85% right in sign). Trends between faces are barely tested. No measured case had a halogen, a precursor or a large ligand, or was on Mo or a compound.", "A random 75 early fragments were searched again, about three times as hard and from another seed. In rev-vdW-DF2 that found a state over 0.1 eV lower (3% of a mean formation energy) in 6 of them, by at most 0.8 eV. The larger ones among them had had about 50 to 65 starts on PET-MAD, where later ones have 112."], "first_starts_that_became_something_else_on_PET-MAD": {"cyclo[C(CH2)CH2CH2]*": 7}, "formation_energy_eV": {"reaction": "4 CH4(g) → tmm* + 5 H2(g)", "rev-vdW-DF2": 3.47, "r²SCAN+rVV10": 3.92, "optB88-vdW": 3.41, "RPBE": 4.97, "range": "1.56 eV, 40% of their mean size (0.51 eV without RPBE)", "signs": "agree"}, "in_rev-vdW-DF2": {"bonded": "C to 1 Ru (×2); C to 1 Si", "bonds_to_the_slab_Å": {"C1–Ru(s)": [2.26], "C5–Ru(s)": [2.26], "C8–Si(s)": [1.95]}, "own_bonds_Å": {"C1–C4": 1.44, "C4–C5": 1.44, "C4–C8": 1.48}, "bader_charge_e": -0.76, "bader_charges_e": {"C1": -0.15, "C4": -0.03, "C5": -0.15, "C8": -0.57}, "work_function_eV": {"clean": 5.14, "with_it": 4.53}, "d_band_centre_of_the_bonded_atoms_when_clean_eV": -1.33, "largest_move_of_a_slab_atom_Å": 0.47, "poses_and_their_eV_above_it_on_the_structures_mesh": [["C to 1 Ru (×2); C to 1 Si", 0.0], ["C to 1 Si; C to 1 Ru (×2)", 0.0], ["C to 1 Ru (×4)", 0.3], ["C to 1 Ru; C to 1 Si (×2)", 0.38], ["C to 1 Si (×2); C to 1 Ru", 0.38]], "structure_Å": "C1 0.00 0.00 2.20; H2 -0.07 -1.00 2.63; H3 -0.86 0.64 2.45; C4 1.28 0.63 2.31; C5 1.45 2.06 2.20; H6 0.56 2.65 2.45; H7 2.37 2.46 2.63; C8 2.49 -0.22 2.39; H9 3.37 0.28 2.83; H10 2.32 -1.20 2.84; Ru(s) 0.01 -0.28 -0.04; Ru(s) 1.71 2.12 -0.04; Si(s) 2.67 -0.36 0.45"}, "run_times": ["a search for a fragment's poses with the learned potential PET-MAD (74 atoms): 364 s on 16 vCPUs (AMD EPYC).", "relaxations with a learned potential, and not DFT (74 atoms): 17 s on one shared H100.", "rev-vdW-DF2 relaxation of a slab, 6 runs (64 to 74 atoms): 22 to 116 s each on 16 vCPUs (AMD EPYC).", "rev-vdW-DF2 single point on a slab, with a search for lower electronic states, 3 runs (64 to 74 atoms): 13 to 151 s each on 16 vCPUs (AMD EPYC).", "r²SCAN+rVV10 single point on a slab, with a search for lower electronic states, 2 runs (64 to 74 atoms): 57 to 118 s each on 16 vCPUs (AMD EPYC, Intel Xeon).", "optB88-vdW single point on a slab, with a search for lower electronic states, 2 runs (64 to 74 atoms): 25 to 29 s each on 16 vCPUs (AMD EPYC).", "RPBE single point on a slab, with a search for lower electronic states, 2 runs (64 to 74 atoms): 15 to 19 s each on 16 vCPUs (AMD EPYC).", "rev-vdW-DF2 force constants of an adsorbate by finite differences in the DFT code, 2 runs (74 atoms): 363 to 370 s each on 16 vCPUs (AMD EPYC)."]}